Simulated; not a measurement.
{"formula": "HfNbAs2Te2", "space_group": "Imm2", "property": "Bader charges", "method": {"name": "r²SCAN, with Bader's analysis of the density", "program": "our DFT code", "known_error": "In our tests on over 100 crystals, our DFT code's and VASP's mean charges of an element differed by 0.01 e in the median, and by about 0.3 e at most, in perchlorates, where our DFT code's match a calculation with all the electrons."}, "notes": ["A Bader charge is not an oxidation state: in a salt it's usually smaller, and in an alloy it also counts how the atoms share the space.", "Our own script averages the atoms' charges, and gives any maximum of the density on a bond between two like atoms of a non-metal or metalloid to those atoms.", "Electrons between the atoms, as in an electride, count as an atom's unless the density has a maximum there.", "The values leave out spin–orbit coupling."], "values": {"mean_charges_e": {"Hf": 1.71, "Nb": 1.29, "As": -0.8, "Te": -0.7}, "mean_basin_volumes_Å3": {"Hf": 14.0, "Nb": 14.6, "As": 23.1, "Te": 29.1}}, "structure": {"cell": {"a": 3.691, "b": 5.489, "c": 13.114}, "sites": [["Hf", "2a", 0, 0, 0], ["Nb", "2a", 0, 0, 0.239], ["As", "4d", 0, 0.2589, 0.6244], ["Te", "2b", 0, 0.5, 0.3261], ["Te", "2b", 0, 0.5, 0.9092]], "relaxed_in": "r²SCAN", "starting_structure": "a calculated one from the Open Quantum Materials Database"}, "ground_state": {"method": "r²SCAN", "program": "our DFT code", "energy_above_hull_meV_per_atom": 91, "magnetic_order": "none"}, "run_times": {"this_property": ["Our DFT code, r²SCAN single point with Bader charges (6 atoms, 800 k-points): 42 s on 4 vCPUs (AMD EPYC)."]}}